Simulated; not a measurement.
{"formula": "Li2Y2PaSe6", "space_group": "C2/m", "property": "orbital make-up of the electronic states", "method": {"name": "r²SCAN+rVV10, with Löwdin's projections of the states", "program": "our DFT code", "known_error": "In our tests on 61 crystals, our DFT code and VASP agreed within 0.05 eV on a centre and 1 point on a share nine times in ten, but another choice of orbitals often changes a share by 10 to 60% of itself, and typically moves a centre by 0.1 eV, or by 0.3 for an early metal's d and 0.7 for a metal's p."}, "notes": ["Our DFT code projects the states on free atoms' orbitals, made orthogonal by Löwdin's method, and our own script averages over energy, so counts and shares are approximate.", "A shell's centre is the mean energy of the middle 80% of its filled states, over all its element's atoms, and its marks are the means around their 10% and 90% points. Its count includes its share of the bonds, so a formally empty shell has one too.", "In reality the 5f states of Pa are much changed by spin–orbit coupling and by correlation, which are left out, so their figures are only a rough guide.", "The shares of the highest filled and the lowest empty state are means over any states that are degenerate with them. Those within 0.3 eV can differ, since a flatter band nearby can outweigh that state.", "The rest of the states lies in shells that aren't named, such as most elements' outer s, or in no orbital, as between the atoms. Most metals' empty p shells aren't projected on, so their neighbours' counts and shares take in part of that weight.", "The d shells of Y and Pa are wide enough to take in part of the neighbours' states, so their weight in the filled states can be too high.", "These states are calculated without spin–orbit coupling, which would split Se 4p.", "The remaining notes are on the crystal's structure and ground state.", "Few compounds of Pa have been made, so a missing competing phase is likelier than usual.", "A partly filled 5f shell has several states in r²SCAN, and a calculation can end in one that is up to 0.1 eV per atom above the lowest, with another gap and another ranking of the magnetic orders.", "r²SCAN puts the filled 5f levels of protactinium too high and the empty ones too low, so the real gap may be much wider than r²SCAN's.", "With spin–orbit coupling a gap in r²SCAN+rVV10 is usually too narrow, so it needn't be nearer the real one than the gap without.", "r²SCAN+rVV10 can choose the wrong magnetic order, or give one to a crystal that really has none."], "caution": "The crystal's structure or ground state is in some doubt; see the notes after the results.", "values": {"filled_shells": {"Y 4d": {"electrons_per_atom": 1.8, "centre_eV": null, "lower_mark_eV": null, "upper_mark_eV": -2.5}, "Pa 6d": {"electrons_per_atom": 2.4, "centre_eV": null, "lower_mark_eV": null, "upper_mark_eV": -2.8}, "Pa 5f": {"electrons_per_atom": 1.8, "centre_eV": -1.08, "lower_mark_eV": -3.2, "upper_mark_eV": 0.0}, "Se 4p": {"electrons_per_atom": 4.7, "centre_eV": -3.22, "lower_mark_eV": -4.5, "upper_mark_eV": -2.1}}, "shares_within_0.3_eV_of_the_valence_band_top_percent": {"Pa 5f": 96, "Y 4d": 2, "Se 4p": 1}, "shares_within_0.3_eV_of_the_conduction_band_bottom_percent": {"Y 4d": 42, "Pa 5f": 25, "Pa 6d": 18, "Se 4p": 9, "the rest": 6}, "shares_of_the_highest_filled_state_percent": {"Pa 5f": 99}, "shares_of_the_lowest_empty_state_percent": {"Y 4d": 51, "Pa 6d": 31, "Se 4p": 11, "the rest": 7}, "other_spins_edge_below_the_valence_band_top_eV": 1.55, "other_spins_edge_above_the_conduction_band_bottom_eV": 0.11, "top_and_bottom_have_opposite_spins": false}, "structure": {"cell": {"a": 7.098, "b": 12.267, "c": 6.821, "beta": 110.24}, "sites": [["Li", "4g", 0, 0.1692, 0], ["Y", "4h", 0, 0.3348, 0.5], ["Pa", "2c", 0, 0, 0.5], ["Se", "4i", 0.2459, 0, 0.2482], ["Se", "8j", 0.2475, 0.1684, 0.7511]], "relaxed_in": "r²SCAN+rVV10", "starting_structure": "a calculated one from the Alexandria database"}, "ground_state": {"method": "r²SCAN+rVV10", "program": "our DFT code", "energy_above_hull_meV_per_atom": 31, "magnetic_order": "ferromagnetic", "kind_of_order_is_decided_in_this_method": false}, "notes_on_the_results": {"notes": ["Part of Y 4d lies far down, among the s bands, which pull its lower mark down to −11.8 eV, and can pull its centre too, which comes out at −4.16 eV, so neither is given as a value.", "Part of Pa 6d lies far down, among the s bands, which pull its lower mark down to −13.4 eV, and can pull its centre too, which comes out at −5.01 eV, so neither is given as a value.", "Energies are from the valence-band top, and states are counted down to −12 eV, or −17 for Y 4d, Pa 6d and Se 4p. A shell may have gaps between its marks, so its centre is a mean and needn't be a level. Weight in a distant band can pull a mark far out, and the centre too.", "The remaining notes are on the crystal's structure and ground state.", "The ground state's moments on protactinium are the spins alone, without the orbital moments that spin–orbit coupling brings. The real moments on protactinium, and their order, may be quite different, or they may vanish.", "The magnetic order is undecided, since the lowest states are too close to rank with confidence.", "The gap depends on the order: in r²SCAN+rVV10 and on the same k-points, another state, with opposed spins and no net moment, has a gap that is 0.05 eV wider."]}, "run_times": {"this_property": ["Our DFT code, r²SCAN+rVV10 single point with density of states (11 atoms, 5×5×5 k-mesh, 900-point k-mesh for the density of states, spin-polarised): 2.2 min on 16 vCPUs (Intel Xeon)."]}}